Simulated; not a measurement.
{"formula": "LaSe2", "space_group": "P2_1/c", "property": "Seebeck coefficient against doping and temperature", "of": {"carriers": "electrons"}, "method": {"name": "Boltzmann equation at a constant relaxation time, on HSE06's bands with spin–orbit coupling, as our own script fitted them to its levels and r²SCAN's", "program": "The DFT code and BoltzTraP2 26.3.1", "known_error": "In our tests on 16 doped crystals with gaps under 1 eV in r²SCAN, it missed 66 measured coefficients by 20 μV/K in the median, and nine in ten by under 70. Our checks add no k-points between the lines that a note describes, so a value can occasionally be off by several times what they show, above all where many bands cross near an edge, as in a supercell."}, "notes": ["Each mass is that of one parabolic band with as many electrons and the same conductivity or Seebeck coefficient. Those are of the electrons alone, and count the undoped crystal's own among them.", "The values without an axis are for grains of all orientations side by side. In so low a symmetry the axes are the conductivity's principal ones, which are found anew at each doping and temperature.", "While one sign of carrier conducts, the coefficient depends on how the relaxation time changes with energy, and not on its length. The second set of values has scattering in proportion to the density of states, which in doped crystals missed measurements by more, nearly always falling short, and sometimes had the wrong sign.", "The highest power factor is sought among the dopings of 10¹⁷ to 10²¹ per cm³ that give the coefficient the carriers' own sign, and leave the Fermi level within 0.5 eV of the gap.", "Doping only moves the Fermi level in the static crystal's bands, which is crude at 10²¹ per cm³. Phonon drag and polarons are left out, and whether the crystal can be so doped or so heated isn't calculated."], "caution": "The crystal's structure or ground state is in some doubt; see the notes after the results.", "values": {"net_doping_per_cm3": [1e+18, 1e+19, 1e+20, 1e+21], "seebeck_coefficient_microvolt_per_K": {"300 K": [-368, -180, -53, null], "600 K": [-443, -263, -102, null], "900 K": [-23, -295, -141, null]}, "seebeck_coefficient_with_scattering_by_density_of_states_microvolt_per_K": {"300 K": [-326, -142, -31, null], "600 K": [-408, -218, -67, null], "900 K": [-310, -263, -99, null]}, "seebeck_coefficient_by_axis_microvolt_per_K": {"best conducting": {"300 K": [-368, -180, -54, null], "600 K": [-435, -264, -103, null], "900 K": [null, -283, -142, null]}, "second": {"300 K": [-369, -181, -52, null], "600 K": [-445, -263, -101, null], "900 K": [-50, -297, -142, null]}, "third": {"300 K": [-367, -180, -53, null], "600 K": [-456, -263, -100, null], "900 K": [-445, -312, -137, null]}}, "conductivity_over_relaxation_time_1e18_per_ohm_m_s": {"300 K": [0.076, 0.76, 7.0, null], "600 K": [0.075, 0.74, 7.0, null], "900 K": [0.21, 0.74, 6.9, null]}, "conductivity_over_relaxation_time_by_axis_1e18_per_ohm_m_s": {"best conducting": {"300 K": [0.09, 0.89, 8.3, null], "600 K": [0.089, 0.87, 8.3, null], "900 K": [0.31, 0.88, 8.2, null]}, "second": {"300 K": [0.089, 0.89, 8.2, null], "600 K": [0.088, 0.86, 8.1, null], "900 K": [0.24, 0.86, 8.0, null]}, "third": {"300 K": [0.05, 0.5, 4.6, null], "600 K": [0.049, 0.48, 4.5, null], "900 K": [0.086, 0.47, 4.4, null]}}, "undoped_seebeck_coefficient_microvolt_per_K": {"300 K": null, "600 K": 206, "900 K": 166}, "undoped_seebeck_coefficient_with_scattering_by_density_of_states_microvolt_per_K": {"300 K": -861, "600 K": -394, "900 K": -243}, "undoped_seebeck_coefficient_by_axis_microvolt_per_K": {"best conducting": {"300 K": 598, "600 K": 380, "900 K": 292}, "second": {"300 K": null, "600 K": 162, "900 K": 139}, "third": {"300 K": null, "600 K": null, "900 K": -462}}, "undoped_conductivity_over_relaxation_time_1e18_per_ohm_m_s": {"300 K": 9e-06, "600 K": 0.015, "900 K": 0.21}, "undoped_conductivity_over_relaxation_time_by_axis_1e18_per_ohm_m_s": {"best conducting": {"300 K": 1.5e-05, "600 K": 0.024, "900 K": 0.34}, "second": {"300 K": 9.7e-06, "600 K": 0.016, "900 K": 0.23}, "third": {"300 K": 2.6e-06, "600 K": 0.0041, "900 K": 0.058}}, "undoped_carriers_of_each_sign_per_cm3": {"300 K": 51000000000000.0, "600 K": 8.2e+16, "900 K": 1.2e+18}, "fermi_level_above_the_conduction_band_bottom_eV": {"300 K": [-0.04, 0.03, 0.2, null], "600 K": [-0.15, -0.02, 0.19, null], "900 K": [-0.22, -0.08, 0.17, null]}, "conductivity_mass_in_electron_masses": {"300 K": [0.37, 0.37, 0.4, null], "600 K": [0.38, 0.38, 0.4, null], "900 K": [0.39, 0.39, 0.41, null]}, "seebeck_mass_in_electron_masses": {"300 K": [0.38, 0.37, 0.38, null], "600 K": [0.38, 0.38, 0.39, null], "900 K": [0.39, 0.39, 0.4, null]}, "highest_power_factor_over_relaxation_time_1e10_W_per_m_K2_s": {"300 K": 2.6, "600 K": 7.3, "900 K": 14}, "doping_at_that_power_factor_per_cm3": {"300 K": 2e+19, "600 K": 7e+19, "900 K": 1e+20}, "seebeck_coefficient_at_that_power_factor_microvolt_per_K": {"300 K": -137, "600 K": -125, "900 K": -122}, "gap_of_these_bands_eV": 0.66}, "structure": {"cell": {"a": 8.585, "b": 4.262, "c": 8.516, "beta": 90.16}, "sites": [["La", "4e", 0.2236, 0.2211, 0.3727], ["Se", "4e", 0.1344, 0.7418, 0.1253], ["Se", "4e", 0.4978, 0.6762, 0.384]], "relaxed_in": "r²SCAN+rVV10", "starting_structure": "a calculated one from the Materials Project"}, "ground_state": {"method": "r²SCAN+rVV10", "program": "dft", "energy_above_hull_meV_per_atom": 0, "magnetic_order": "none"}, "notes_on_the_results": {"notes": ["The bands are r²SCAN's, corrected by a fit to HSE06's own levels at 38 k-points. Near the edges the fit misses a point that is left out of it by about 4 meV, on average.", "The bands have a gap of 0.66 eV, against a gap of 0.46 eV in r²SCAN with spin–orbit coupling. HSE06 was made self-consistent on a thin k-mesh, which can widen a narrow gap by about 0.05 eV. HSE06 places f bands only roughly, so these results would be unreliable if the narrow f bands of La lay near a band edge, which this calculation doesn't tell.", "Within 0.3 eV of their bottom, the conduction bands have minima at Γ (one valley).", "The sums count the calculated bands' states within 1.2 eV of the band edges, with BoltzTraP2's limit on the Fermi function's argument (fd._FD_XMAX) set to 60. For the second set, our script finds the mean squared velocity at each energy in bins of 0.005 meV, on up to eight randomly shifted k-meshes.", "BoltzTraP2 interpolated the bands from 1,156 k-points that symmetry leaves distinct, and misses further points near the edges by about 3 meV. The crystal's lattice planes lie up to 8.6 Å apart, so each k-point near a band edge was put on a line of 12 across the zone, at right angles to those planes. As a check, the sums were repeated with lines of half as many, and with a Fourier series that is smoother from one line to the next, each time with other random shifts. That changes the given tables of Seebeck coefficients and conductivities by 5% or less, with a coefficient's size taken as at least 86 μV/K and at most 500. Any that it changes by over 5%, or doesn't give, is null, as is an axis's coefficient wherever its conductivity is. So is any mass or power factor that rests on one, or itself changes by over 10%, or whose best doping isn't settled.", "The undoped crystal's own electrons and holes change the coefficient by 10 μV/K or more up to 10¹⁸ per cm³ at 600 K and up to 10¹⁹ at 900 K, and the second set's often at heavier doping and lower temperature too. Those values hang on the gap, and on giving electrons and holes the same relaxation time.", "The undoped values hang on the gap, and the coefficient above all on the assumption that electrons and holes have the same relaxation time. At 600 and 900 K the two sets disagree even in its sign, so the bands alone don't settle it. At 300 and 600 K they hold only for a perfect crystal, since a real one's defects can outnumber so few carriers.", "A Seebeck coefficient is also null where the Fermi level would lie over 0.5 eV beyond the gap, which wasn't calculated.", "The remaining notes are on the crystal's structure and ground state.", "In r²SCAN+rVV10, a gap as narrow as this crystal's is often half the real one, or less."]}, "run_times": {"this_property": ["r²SCAN single point, 2 runs (12 atoms): 10 s (36 k-points) and 18 s (108 k-points) on 4 vCPUs (AMD EPYC).", "r²SCAN single point with band energies (12 atoms, 72 k-points, bands at 147 k-points): 20 s on 16 vCPUs (AMD EPYC).", "r²SCAN single point with band energies, 2 runs (12 atoms, 72 k-points): 17 s (bands at 15 k-points) and 19 s (bands at 31 k-points) on 4 vCPUs (AMD EPYC).", "r²SCAN+SOC single point with band energies, 19 runs (12 atoms, 72 k-points): from 21 s (bands at 8 k-points) to 2.8 min (bands at 76 k-points) on 16 vCPUs, summing to 25 min.", "Gaussian-process model of a hybrid's correction to the bands, 3 runs: 1 s each on 4 vCPUs (AMD EPYC), summing to 3 s.", "HSE06+SOC single point with band energies, 3 runs (12 atoms, 12 k-points, light settings): from 2.0 min (bands at 9 k-points) to 3.1 min (bands at 12 k-points) on 32 vCPUs (AMD EPYC), summing to 7.3 min.", "BoltzTraP2, band interpolation and Boltzmann transport, 3 runs (12 atoms, 6 bands): from 18 s to 37 s (both of those: 1,156 irreducible k-points) on 4 vCPUs (AMD EPYC), summing to 86 s.", "BoltzTraP2, band interpolation and search for valleys (12 atoms, 6 bands, 706 irreducible k-points): 18 s on 4 vCPUs (AMD EPYC).", "Together these used 11 vCPU-hours."]}}